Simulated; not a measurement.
{"formula": "SrMg8Rh4", "space_group": "I4/mmm", "property": "orbital make-up of the electronic states", "method": {"name": "r²SCAN, with Löwdin's projections of the states", "program": "our DFT code", "known_error": "In our tests on 61 crystals, our DFT code and VASP agreed within 0.05 eV on a centre and 1 point on a share nine times in ten, but another choice of orbitals often changes a share by 10 to 60% of itself, and typically moves a centre by 0.1 eV, or by 0.3 for an early metal's d and 0.7 for a metal's p."}, "notes": ["Our DFT code projects the states on free atoms' orbitals, made orthogonal by Löwdin's method, and our own script averages over energy, so counts and shares are approximate.", "A shell's centre is the mean energy of the middle 80% of its filled states, over all its element's atoms, and its marks are the means around their 10% and 90% points. Its count includes its share of the bonds, so a formally empty shell has one too.", "Energies are from the Fermi level, and states are counted down to −12 eV. A shell may have gaps between its marks, so its centre is a mean and needn't be a level. Weight in a distant band can pull a mark far out, and the centre too.", "Densities of states are of both spins, and are converged to about 5%, except beside narrow peaks and in dips. Those at the Fermi level are averaged over about 0.1 eV, so beside a steep edge they take in its tail.", "The empty d shell of Sr is projected on for the shares, and not for the counts.", "The d shell of Sr is wide enough to take in part of the neighbours' states, so its weight at the Fermi level can be too high."], "caution": "Some of these results are doubtful; see the notes after them.", "structure": {"cell": {"a": 9.204, "c": 5.784}, "sites": [["Sr", "2a", 0, 0, 0], ["Mg", "8i", 0.3316, 0, 0], ["Mg", "8j", 0.2719, 0.5, 0], ["Rh", "8f", 0.25, 0.25, 0.25]], "relaxed_in": "r²SCAN", "starting_structure": "a calculated one from the Alexandria database"}, "values": {"filled_shells": {"Rh 4d": {"electrons_per_atom": 8.9, "centre_eV": -1.88, "lower_mark_eV": -3.1, "upper_mark_eV": -0.6}}, "states_at_the_fermi_level_per_eV_per_atom": 0.45, "mean_states_per_eV_per_atom_in_ranges_from_the_fermi_level": {"−1.5 to 0 eV": 0.78, "−0.3 to 0 eV": 0.48, "0 to 0.3 eV": 0.4, "0 to 1.5 eV": 0.42}, "shares_at_the_fermi_level_percent": {"Rh 4d": 33, "Sr 4d": 10, "the rest": 58}, "states_at_the_fermi_level_per_eV_per_atom_of_its_element": {"Sr 4d": 0.57, "Rh 4d": 0.47}}, "ground_state": {"method": "r²SCAN", "program": "our DFT code", "energy_above_hull_meV_per_atom": 63, "magnetic_order": "none"}, "notes_on_the_results": {"notes": ["Within 1.5 eV of the Fermi level the density of states, per eV and atom and averaged over about 0.1 eV, is highest (1.68) at the lower end of that range. Within 1.5 eV of the Fermi level it is lowest (0.35) at the upper end of that range.", "The rest of the states lies in shells that aren't named, such as most elements' outer s, or in no orbital, as between the atoms. At the Fermi level it is so large that the named shells are a poor description. Most metals' empty p shells aren't projected on, so their neighbours' counts and shares take in part of that weight."]}, "run_times": {"this_property": ["Our DFT code, r²SCAN single point with density of states, 2 runs (13 atoms, 7×7×7 k-mesh, 14×14×14 k-mesh for the density of states): 34 to 36 s each on 16 vCPUs.", "Of these, the runs added for the analysis of the shells (methods run: r²SCAN) used 9.6 vCPU-minutes.", "Of these, the runs added for the analysis of the Fermi level (methods run: r²SCAN) used 9.1 vCPU-minutes.", "A calculation may also rest on runs that weren't added for it."]}}